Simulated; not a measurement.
{"formula": "CuRuO4", "space_group": "P2_1/c", "property": "orbital make-up of the electronic states", "method": {"name": "r²SCAN+U (U = 3 eV on Cu), with Löwdin's projections of the states", "program": "our DFT code", "known_error": "In our tests on eleven compounds of Cr to Ni, VASP's U, which acts on other orbitals than our DFT code's, gave the d states 1 to 9 points more of the valence edge, in one made the lowest empty state another band's, and moved the d states' centre up by up to 0.4 eV and the anion's p down by up to 0.6 in the five where those were compared, while another choice of orbitals often changes a share by 10 to 60% of itself."}, "notes": ["Our DFT code projects the states on free atoms' orbitals, made orthogonal by Löwdin's method, and our own script averages over energy, so counts and shares are approximate.", "A shell's centre is the mean energy of the middle 80% of its filled states, over all its element's atoms, and its marks are the means around their 10% and 90% points. Its count includes its share of the bonds, so a formally empty shell has one too.", "What a shell has below the lowest energy that is counted, as in the 2s bands of N, O and F, is left out, so its count can be short.", "Energies are from the Fermi level, and states are counted down to −12 eV. A shell may have gaps between its marks, so its centre is a mean and needn't be a level. Weight in a distant band can pull a mark far out, and the centre too.", "The U lowers the filled states of the shell that it acts on and raises the empty ones, so these figures depend on its size.", "Densities of states are of both spins, and are converged to about 5%, except beside narrow peaks and in dips. Those at the Fermi level are averaged over about 0.1 eV, so beside a steep edge they take in its tail.", "The rest of the states lies in shells that aren't named, such as most elements' outer s, or in no orbital, as between the atoms. Most metals' empty p shells aren't projected on, so their neighbours' counts and shares take in part of that weight.", "The remaining notes are on the crystal's structure and ground state.", "r²SCAN+U can choose the wrong magnetic order, or give one to a crystal that really has none."], "caution": "The crystal's structure or ground state is in some doubt; see the notes after the results.", "values": {"filled_shells": {"Cu 3d": {"electrons_per_atom": 9.2, "centre_eV": -3.52, "lower_mark_eV": -5.7, "upper_mark_eV": -1.4}, "Ru 4d": {"electrons_per_atom": 5.5, "centre_eV": -4.71, "lower_mark_eV": -7.4, "upper_mark_eV": -0.8}, "O 2p": {"electrons_per_atom": 4.8, "centre_eV": -3.68, "lower_mark_eV": -6.9, "upper_mark_eV": -1.0}}, "states_at_the_fermi_level_per_eV_per_atom": 0.23, "mean_states_per_eV_per_atom_in_ranges_from_the_fermi_level": {"−1.5 to 0 eV": 0.62, "−0.3 to 0 eV": 0.38, "0 to 0.3 eV": 0.2, "0 to 1.5 eV": 0.44}, "shares_at_the_fermi_level_percent": {"O 2p": 54, "Ru 4d": 37, "Cu 3d": 7, "the rest": 3}, "states_at_the_fermi_level_per_eV_per_atom_of_its_element": {"Cu 3d": 0.092, "Ru 4d": 0.51, "O 2p": 0.19}}, "structure": {"cell": {"a": 5.317, "b": 4.486, "c": 5.532, "beta": 109.03}, "sites": [["Cu", "2a", 0, 0, 0], ["Ru", "2d", 0.5, 0, 0.5], ["O", "4e", 0.1816, 0.1974, 0.3943], ["O", "4e", 0.3503, 0.7171, 0.6776]], "relaxed_in": "r²SCAN+U (U = 3 eV on Cu)", "starting_structure": "a calculated one from the Alexandria database"}, "ground_state": {"method": "r²SCAN+U", "program": "our DFT code", "energy_above_hull_meV_per_atom": 46, "magnetic_order": "ferrimagnetic", "kind_of_order_is_decided_in_this_method": false}, "notes_on_the_results": {"notes": ["Within 1.5 eV of the Fermi level the density of states, per eV and atom and averaged over about 0.1 eV, is highest (1.01) at −1.45 eV. Within 1.5 eV of the Fermi level it is lowest (0.19) at +0.15 eV.", "The remaining notes are on the crystal's structure and ground state.", "The magnetic order is undecided, since the lowest states are too close to rank with confidence.", "The electrons with a U may settle in several states, and this is the lowest that a search found in this cell.", "The crystal comes out as a metal with its U, which suits insulators: a U favours moments, and an order of charges or orbitals that would open a gap can be missed.", "The ground state leaves out spin–orbit coupling, which is strong on Ru, and can change or remove the moments, and with them the order and any gap."]}, "run_times": {"this_property": ["Our DFT code, r²SCAN+U single point with density of states (12 atoms, 392 k-points, 2,535-point k-mesh for the density of states, spin-polarised): 86 s on 16 vCPUs (AMD EPYC)."]}}